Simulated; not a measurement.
{"formula": "V2NiCu", "space_group": "P4/mmm", "property": "relaxed structure and formation energy", "method": {"name": "r²SCAN", "program": "dft", "known_error": "On magnetic metals in our tests, it missed measured formation enthalpies by 0.08 eV per atom and volumes by 2% on average. Its competing phases and elements may have used any of our builds. Put on one zero, their energies agreed within 0.13 meV per atom in nine of ten, but about one magnetic run in fifty ended in another state."}, "notes": ["A learned potential took the relaxation's first steps, and DFT finished it. No distortion of lower symmetry was looked for, except any that an order of spins or orbitals brings, so the crystal may be unstable against one.", "The hull is built from a list of measured and predicted phases of these elements, in the same method. Most of those were relaxed by a learned potential and then loosely by DFT, which in a few left the potential's cell as it was.", "In our tests the cohesive energies of 22 transition metals missed by 0.4 eV per atom on average, and a compound carries its elements' errors in proportion.", "The states at the Fermi level are averaged over about 0.1 eV.", "The formation energy is relative to bcc V, ferromagnetic fcc Ni and fcc Cu.", "Our list of phases has no other structure of this formula, so none was compared.", "r²SCAN can give a metal moments that are too large, or that the real one lacks, and can choose the wrong order."], "values": {"formation_energy_eV_per_atom": -0.042, "energy_above_hull_meV_per_atom": 95, "cohesive_energy_eV_per_atom": 4.51, "band_gap_eV": 0.0, "states_at_fermi_level_per_eV_per_atom": 0.83, "unenhanced_sommerfeld_coefficient_mJ_per_K2_per_mol_of_atoms": 1.96, "density_g_per_cm3": 7.69, "volume_Å3_per_atom": 12.11, "magnetic_order": "antiferromagnetic", "kind_of_order_is_decided_in_this_method": true, "net_moment_μB_per_formula_unit": 0.0, "dimensions_of_bonding": 3, "is_polar": false, "nearest_neighbours_Å": {"Cu–Cu": 2.53, "Ni–Ni": 2.53, "V–V": 2.53}, "neighbours": {"V": "4 V at 2.53 Å, 4 Ni at 2.56 Å and 4 Cu at 2.65 Å [cuboctahedron]", "Ni": "4 Ni at 2.53 Å and 8 V at 2.56 Å [cuboctahedron]", "Cu": "4 Cu at 2.53 Å and 8 V at 2.65 Å [cuboctahedron]"}, "shortest_distances_of_other_pairs_Å": {"Ni–Cu": 3.78}, "lowest_mixture_of_other_formulas": [{"formula": "V3Ni2", "space_group": "P2/m", "share_of_atoms": 0.417, "formation_energy_eV_per_atom": -0.192, "structure_is_from": "the Materials Project"}, {"formula": "V3Ni", "space_group": "Pm-3n", "share_of_atoms": 0.333, "formation_energy_eV_per_atom": -0.17, "structure_is_from": "the Materials Project"}, {"formula": "Cu", "share_of_atoms": 0.25}], "energy_above_that_mixture_meV_per_atom": 95}, "structure": {"cell": {"a": 2.531, "c": 7.558}, "sites": [["V", "2g", 0, 0, 0.2417], ["Ni", "1c", 0.5, 0.5, 0], ["Cu", "1d", 0.5, 0.5, 0.5]], "relaxed_in": "r²SCAN", "before_relaxation": {"source": "a calculated one from the Alexandria database", "space_group": "P4/mmm", "cell": {"a": 2.529, "c": 7.669}, "sites": [["V", "2g", 0, 0, 0.2417], ["Ni", "1c", 0.5, 0.5, 0], ["Cu", "1d", 0.5, 0.5, 0.5]]}}, "run_times": {"relaxation_and_ground_state": ["The learned potential PET-OMat, first guess at the structure, which DFT may not use (4 atoms): 9 s on 4 vCPUs (AMD EPYC).", "r²SCAN single point, 18 runs: from 5 s (4 atoms, 768 k-points, light settings) to 25 s (8 atoms, 384 k-points, spin-polarised, light settings) on 4 vCPUs, summing to 4.0 min.", "r²SCAN single point (8 atoms, 2,028 k-points, spin-polarised): 25 s on 16 vCPUs (AMD EPYC).", "r²SCAN relaxation, 2 runs (4 atoms, 768 k-points, 7 steps): 17 to 18 s each on 4 vCPUs (Intel Xeon).", "r²SCAN relaxation, 2 runs: 11 s (8 atoms, 384 k-points, spin-polarised, 6 steps) and 34 s (4 atoms, 4,056 k-points, 9 steps) on 16 vCPUs (Intel Xeon).", "r²SCAN single point with band energies (8 atoms, 2,028 k-points, bands at 205 k-points, spin-polarised): 36 s on 16 vCPUs (Intel Xeon).", "Together these used 47 vCPU-minutes."]}}